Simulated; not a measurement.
{"formula": "RbNaMgP2O7", "space_group": "Cmc2_1", "property": "large polarons", "method": {"name": "r²SCAN, by Fröhlich's model and Feynman's solution of it, from the band masses, the Born charges and the vibrations at Γ", "program": "dft", "known_error": "In our tests on six simple semiconductors and halides, the electrons' coupling lay within 20% of the value that follows from measurements in five (listed by Devreese, arXiv:cond-mat/0004497) and was half of it in CuCl (whose measured phonon we took from memory), and holes, edges of d or f bands and compounds of Pb, Bi or Po weren't tested."}, "notes": ["Masses are in electron masses, at the polar phonons' energy from each band edge, and α is the Fröhlich coupling. The model leaves out short-range forces, which can trap a carrier whatever its α.", "Here k is in the reciprocal vectors of the cell that is given.", "The remaining notes are on the crystal's structure and ground state.", "A real form can lie above another if it is made at high pressure or temperature. DFT can also misrank two forms, as r²SCAN puts rutile above anatase, and hcp Co above bcc.", "The gap in r²SCAN is typically 20 to 30% too narrow, by our tests."], "caution": "Some of these results are doubtful; see the notes after them.", "structure": {"cell": {"a": 5.263, "b": 14.444, "c": 9.746}, "sites": [["Rb", "4a", 0, 0.1011, 0], ["Na", "4a", 0, 0.3611, 0.1942], ["Mg", "4a", 0, 0.1874, 0.4302], ["P", "4a", 0, 0.285, 0.7369], ["P", "4a", 0, 0.4445, 0.9092], ["O", "4a", 0, 0.2725, 0.5835], ["O", "4a", 0, 0.3963, 0.7566], ["O", "4a", 0, 0.4538, 0.38], ["O", "8b", 0.2369, 0.409, 0.9828], ["O", "8b", 0.2404, 0.2489, 0.8049]], "relaxed_in": "r²SCAN", "starting_structure": "a calculated one from the Materials Cloud three-dimensional crystals database, as copied in the data set Massive Atomic Diversity"}, "values": {"electron_frohlich_coupling": null, "electron_polaron_binding_meV": null, "electron_polaron_mass_m_e": null, "hole_frohlich_coupling": null, "hole_polaron_binding_meV": null, "hole_polaron_mass_m_e": null, "mean_longitudinal_polar_phonon_meV": null}, "ground_state": {"method": "r²SCAN", "program": "dft", "energy_above_hull_meV_per_atom": 6, "magnetic_order": "none"}, "notes_on_the_results": {"notes": ["A vibration at Γ is imaginary, at 68i cm⁻¹, so the crystal would distort. That vibration's kinetic energy is 93% O.", "ε∞ is 2.18. What follows is for the undistorted crystal, and leaves out any vibration that stays imaginary with the long wave's own field. By the others, 1/ε∞ − 1/ε₀, as a mean over directions, is 0.275. The longitudinal polar modes that screen most lie between 11 and 149 meV. One mean stands for them only roughly. Of all this, only ε∞ counts as a value.", "Electrons, at Γ: the conductivity mass is 0.56, and α uses ⟨√m⟩² = 0.56. Summed over the polar modes, α is 4.18, and with a mean phonon of 41 meV the length √(ħ/2mω) is 12.9 Å. The polaron is bound by 183 meV, and its mass is 1.5. None of these numbers for the electrons counts as a value, since the crystal would distort.", "Holes, at the zone-boundary point k = (0, 1, 0): their bands are flat in some direction, so they have no mass, and the model doesn't apply.", "The remaining notes are on the crystal's structure and ground state.", "The crystal lies 6 meV per atom above another structure of this formula, a measured one (COD 4127085) in space group Pna2_1."]}, "run_times": {"this_property": ["r²SCAN DFPT Γ-point phonons, permittivity and Born charges with their ground state (24 atoms, 45 k-points, further k-points of its own for the field's response): 1.8 min on 16 vCPUs (Intel Xeon).", "r²SCAN single point with band energies, 2 runs (24 atoms, 45 k-points, bands at 56 k-points): 11 to 24 s each on 16 vCPUs.", "Together these used 37 vCPU-minutes."]}}